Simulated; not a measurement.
{"material": "amorphous Y₃₈Zn₃₆Si₂₆ oxide", "family": "silicate glasses and oxynitrides", "design": {"base": "Si", "second": "Zn", "second_percent": 36, "third": "Y", "third_percent": 38, "fourth": null, "fourth_percent": 0, "nitrogen": 0}, "nominal_atomic_percent": {"O": 59.18, "Si": 10.61, "Y": 15.51, "Zn": 14.69}, "method": "One cell of this glass, which learned potentials quenched from the melt and DFT then relaxed. One cell's values scatter about the glass's. Springs kept the hot anions from pairing. So fast a quench leaves more disorder than a real glass has, and the composition may really crystallise or unmix. VASP then calculated the cells in r²SCAN+rVV10 at one k-point, without spin. A cell counts as relaxed if no force is over 0.15 eV/Å. A learned potential proposes how the ions follow a strain or a field, and directions in which it slides are pinned. That can leave one cell's modulus a fifth too high. The moduli are Voigt's averages, an upper bound. Neighbours are counted within 1.32 times the cation's usual distance to its three nearest anions, and their means are over the cations. The mean bond length averages each kind of bond's median. The formation energy is from the elements' crystals and molecules, whose runs had their own cutoff and k-meshes, with no correction. The electrons' responses are plain r²SCAN's. The spectrum is of independent electrons on a finer mesh, with the empty bands raised by HSE06's shift. Tauc's line is fitted where α is 30,000 to 200,000 per cm, and no gap is given where it ends well below the cells' lowest transitions. The index is at 633 nm, from ε∞ in a finite field, with that spectrum's dispersion.", "check_against_measurements": {"summary": "Against measurements on dense films and bulk glasses of oxides and oxynitrides, this method's mean error, and its root-mean-square error in a change, were: density 1% low and 5% (45 cases); Young's modulus 18% low and 21% (29 cases); index 1% high and 3% (34 cases); dielectric constant κ 3% low and 37% (76 cases); Tauc gap 13% low and 23% (31 cases, and 1 with no value). Over amorphous materials of all sorts, they were 1% high and 2% for 50 bond lengths, and 1% high and 13% for 53 coordination numbers. No formation energy or thermal conductivity was compared.", "properties": {"density": {"bar": "met", "least_change_taken_as_resolved": "12%"}, "Young's modulus": {"bar": "missed, with an error in a change of 21% (23% among films), against a bar of 11% and 64% for predicting no change", "least_change_taken_as_resolved": "26%"}, "refractive index": {"bar": "missed, with an error in a change of 4.1% among films, against a bar of 3.5% and 19% for predicting no change", "least_change_taken_as_resolved": "7%"}, "dielectric constant κ": {"bar": "missed, with an error in a change of 37% (45% among films), against a bar of 15% and 90% for predicting no change", "least_change_taken_as_resolved": "57%"}, "Tauc gap": {"bar": "missed, with an error in a change of 23%, against a bar of 9% and 39% for predicting no change", "least_change_taken_as_resolved": "26%"}, "mean bond length": {"bar": "missed, with an error in a change of 2.7% among films, against a bar of 2% and 22% for predicting no change", "least_change_taken_as_resolved": "4%"}, "mean coordination number": {"bar": "missed, with an error in a change of 13% (15% among films), against a bar of 10% and 69% for predicting no change", "least_change_taken_as_resolved": "17%"}}}, "atoms_in_the_cell": {"O": 61, "Si": 11, "Y": 16, "Zn": 15}, "density_g_per_cm3": 4.556, "youngs_modulus_gpa": 85.432, "mean_coordination": 5.071, "mean_bond_length_angstrom": 2.071, "formation_energy_ev_per_atom": -2.919, "bulk_modulus_gpa": 91.341, "shear_modulus_gpa": 31.78, "failures": [], "structure_from_the_learned_potential": {"cubic_cell_side_angstrom": 11.064, "positions_angstrom": {"O": [[2.218, 4.742, 9.023], [7.674, 10.617, 8.668], [1.591, 0.969, 4.626], [3.906, 9.557, 9.02], [0.94, 8.81, 9.703], [4.017, 3.893, 6.426], [1.53, 5.803, 5.963], [7.084, 6.806, 3.834], [3.381, 1.444, 2.633], [0.211, 9.293, 4.493], [0.485, 10.881, 2.379], [3.565, 1.496, 8.302], [10.567, 9.815, 7.598], [3.376, 7.036, 7.755], [9.661, 8.951, 2.605], [8.134, 9.948, 5.454], [5.76, 5.682, 7.188], [8.065, 4.883, 1.732], [9.952, 1.017, 5.936], [2.0, 3.914, 4.018], [8.158, 1.001, 10.857], [9.203, 3.569, 10.461], [9.496, 6.684, 4.522], [0.15, 7.23, 7.789], [2.258, 9.498, 6.837], [10.022, 4.859, 8.318], [2.896, 10.461, 0.486], [0.415, 3.223, 6.378], [7.114, 7.774, 1.03], [1.705, 3.797, 1.229], [8.23, 1.13, 3.236], [5.963, 1.553, 9.514], [0.425, 5.481, 2.739], [10.205, 6.331, 0.341], [9.421, 8.275, 9.445], [0.694, 0.826, 10.224], [3.567, 7.588, 4.861], [4.559, 8.286, 2.476], [5.869, 10.965, 2.362], [9.826, 3.444, 3.582], [1.109, 8.332, 1.992], [4.12, 0.979, 5.125], [6.703, 2.18, 5.225], [6.222, 8.132, 8.113], [7.637, 3.547, 8.461], [7.878, 4.691, 5.35], [9.906, 2.176, 8.317], [2.666, 7.05, 0.046], [3.207, 5.585, 2.455], [3.062, 10.022, 3.637], [5.329, 4.392, 3.665], [1.071, 0.976, 7.369], [6.293, 2.687, 1.539], [3.748, 1.986, 10.952], [7.915, 6.991, 6.551], [5.295, 5.305, 0.376], [10.595, 2.019, 1.426], [5.286, 9.433, 4.935], [6.224, 10.336, 10.817], [7.507, 6.274, 9.229], [4.812, 3.751, 9.301]], "Si": [[7.007, 0.368, 9.876], [0.183, 9.366, 2.827], [4.419, 2.171, 9.481], [4.132, 8.825, 3.993], [7.988, 6.285, 5.083], [3.047, 0.558, 3.995], [10.793, 8.565, 8.603], [1.853, 4.702, 2.59], [6.859, 6.686, 7.766], [10.828, 1.867, 6.997], [9.201, 3.562, 8.828]], "Y": [[4.396, 8.858, 7.047], [10.213, 4.124, 1.354], [3.5, 5.374, 4.903], [6.825, 3.963, 10.783], [10.354, 1.298, 3.607], [2.655, 2.211, 6.349], [8.868, 6.977, 2.121], [6.606, 0.154, 4.557], [3.209, 4.865, 10.917], [7.32, 8.537, 9.925], [2.079, 10.747, 8.997], [6.29, 3.586, 6.725], [7.565, 3.367, 3.522], [5.52, 6.167, 2.27], [1.65, 1.253, 1.008], [10.936, 4.856, 4.875]], "Zn": [[9.497, 6.263, 9.577], [2.896, 8.722, 1.263], [8.858, 10.611, 7.086], [3.003, 7.92, 9.459], [0.703, 7.453, 0.258], [9.389, 8.772, 4.74], [0.824, 10.434, 5.97], [4.534, 0.268, 0.887], [0.848, 5.309, 7.859], [7.35, 1.022, 1.565], [1.748, 7.631, 6.587], [6.256, 9.265, 1.727], [4.703, 2.843, 2.706], [10.038, 1.348, 10.69], [3.847, 5.148, 7.974]]}}, "structure_relaxed_by_dft": {"cubic_cell_side_angstrom": 11.036, "positions_angstrom": {"O": [[2.192, 4.706, 9.034], [7.635, 10.589, 8.629], [1.569, 0.966, 4.608], [3.927, 9.516, 9.013], [0.94, 8.784, 9.674], [4.0, 3.878, 6.42], [1.527, 5.773, 5.948], [7.054, 6.798, 3.844], [3.371, 1.439, 2.617], [0.234, 9.253, 4.49], [0.503, 10.855, 2.375], [3.554, 1.502, 8.28], [10.535, 9.789, 7.564], [3.363, 6.998, 7.717], [9.648, 8.938, 2.594], [8.111, 9.904, 5.431], [5.748, 5.672, 7.126], [8.027, 4.878, 1.737], [9.9, 1.011, 5.925], [2.008, 3.887, 4.023], [8.142, 1.01, 10.815], [9.188, 3.589, 10.432], [9.479, 6.673, 4.502], [0.149, 7.216, 7.747], [2.267, 9.472, 6.828], [9.986, 4.851, 8.264], [2.895, 10.461, 0.466], [0.401, 3.206, 6.364], [7.096, 7.751, 1.03], [1.672, 3.778, 1.238], [8.209, 1.131, 3.226], [5.935, 1.549, 9.503], [0.428, 5.477, 2.756], [10.183, 6.309, 0.348], [9.395, 8.251, 9.425], [0.71, 0.849, 10.175], [3.545, 7.567, 4.844], [4.554, 8.262, 2.46], [5.844, 10.952, 2.363], [9.81, 3.436, 3.567], [1.126, 8.301, 1.99], [4.099, 0.979, 5.115], [6.683, 2.168, 5.208], [6.21, 8.103, 8.09], [7.608, 3.521, 8.438], [7.876, 4.674, 5.34], [9.885, 2.163, 8.317], [2.663, 7.034, 0.044], [3.214, 5.545, 2.434], [3.05, 9.995, 3.618], [5.326, 4.382, 3.681], [1.066, 0.959, 7.35], [6.264, 2.688, 1.538], [3.723, 2.031, 10.934], [7.93, 6.968, 6.553], [5.282, 5.309, 0.363], [10.548, 2.004, 1.416], [5.27, 9.412, 4.924], [6.228, 10.304, 10.808], [7.477, 6.231, 9.214], [4.81, 3.761, 9.26]], "Si": [[6.986, 0.368, 9.848], [0.202, 9.338, 2.823], [4.403, 2.185, 9.459], [4.12, 8.801, 3.974], [7.973, 6.271, 5.078], [3.027, 0.556, 3.981], [10.762, 8.544, 8.574], [1.847, 4.684, 2.6], [6.848, 6.656, 7.744], [10.792, 1.849, 6.987], [9.173, 3.556, 8.799]], "Y": [[4.397, 8.828, 7.026], [10.198, 4.113, 1.36], [3.506, 5.357, 4.907], [6.816, 3.979, 10.752], [10.328, 1.292, 3.599], [2.631, 2.217, 6.329], [8.85, 6.966, 2.113], [6.598, 0.146, 4.544], [3.198, 4.84, 10.917], [7.294, 8.508, 9.905], [2.106, 10.723, 8.986], [6.264, 3.564, 6.706], [7.55, 3.358, 3.515], [5.526, 6.144, 2.268], [1.624, 1.268, 1.0], [10.893, 4.845, 4.876]], "Zn": [[9.472, 6.234, 9.558], [2.901, 8.712, 1.231], [8.825, 10.582, 7.063], [2.996, 7.876, 9.413], [0.703, 7.443, 0.253], [9.383, 8.736, 4.741], [0.83, 10.408, 5.96], [4.5, 0.333, 0.939], [0.853, 5.308, 7.856], [7.334, 1.022, 1.55], [1.741, 7.613, 6.528], [6.214, 9.255, 1.694], [4.678, 2.855, 2.708], [10.016, 1.341, 10.64], [3.832, 5.122, 7.974]]}}, "run_times": ["melt and quench on the learned potential PET-MAD-S 1.6 (with VASP's single points, to correct its pressure), 6 runs (100 to 103 atoms): 8,020 to 12,089 s each on 4 vCPUs (AMD EPYC).", "r²SCAN+rVV10 relaxation in VASP, 6 runs (100 to 103 atoms): 512 to 2,275 s each on 16 vCPUs (AMD EPYC, Intel Xeon).", "r²SCAN response to a field in VASP, 4 runs (103 atoms): 1,211 to 3,146 s each on 16 vCPUs (AMD EPYC, Intel Xeon).", "r²SCAN+rVV10 force constants in VASP, 4 runs (103 atoms): 1,315 to 1,425 s each on 16 vCPUs (AMD EPYC, Intel Xeon).", "r²SCAN+rVV10 elastic constants in VASP, 6 runs (100 to 103 atoms): 2,186 to 2,808 s each on 16 vCPUs (AMD EPYC).", "HSE06 levels in VASP, 4 runs (103 atoms): 202 to 441 s each on 16 vCPUs (AMD EPYC, Intel Xeon).", "r²SCAN optical spectrum in VASP, 4 runs (103 atoms): 821 to 1,293 s each on 16 vCPUs (AMD EPYC)."]}